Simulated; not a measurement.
{"formula": "K2PuO3", "space_group": "C2/m", "property": "magnetic ground state among collinear orders", "method": {"name": "r²SCAN+U (U = 1 eV on Pu)", "program": "dft", "known_error": "Our tests don't give its error for the magnetic order of a compound of Np or Pu, and it can choose the wrong order, or give one to a crystal that really has none."}, "notes": ["The moments are spins alone, and a site's is that within a sphere whose radius is about 0.4 of its atom's shortest bond.", "A label such as O1 counts that element's sites, in the structure's order.", "The values with spin–orbit coupling rest on a further run, with no atom moved and the spins started along c. All the others leave it out. A small change in an actinide's spin doesn't show that the coupling matters little.", "The moments on plutonium are the spins alone, without the orbital moment, which opposes the spin and is usually as large or larger. The real moments on plutonium, and their order, may be quite different, or they may vanish.", "With spin–orbit coupling a gap in r²SCAN+U is usually too narrow, so it needn't be nearer the real one than the gap without."], "caution": "Some of these results are doubtful; see the notes after them.", "values": {"magnetic_order": "ferromagnetic", "kind_of_order_is_decided_in_this_method": false, "net_moment_μB_per_formula_unit": 4.0, "magnetisation_T": 0.45, "site_moments_μB": {"Pu": 3.62, "O1": -0.03, "O2": -0.05}, "with_spin_orbit": {"sizes_of_spin_moments_μB": {"Pu": 3.45}, "net_spin_moment_μB_per_formula_unit": 3.86}, "without_it_on_the_same_k_points": {"sizes_of_spin_moments_μB": {"Pu": 3.62}, "net_spin_moment_μB_per_formula_unit": 4.0}, "list_of_orders": [{"order": "parallel spins", "energy_meV_per_magnetic_atom": 0}, {"order": "spins opposed in none of the Pu–Pu pairs at 3.59 Å, all at 6.53 Å and all at 6.56 Å", "energy_meV_per_magnetic_atom": 0.1}, {"order": "spins opposed in 1/3 of the Pu–Pu pairs at 3.59 Å, half at 6.53 Å and none at 6.56 Å", "energy_meV_per_magnetic_atom": 4.1}, {"order": "spins opposed in 1/3 of the Pu–Pu pairs at 3.59 Å, half at 6.53 Å and all at 6.56 Å", "energy_meV_per_magnetic_atom": 4.2}, {"order": "spins opposed in all of the Pu–Pu pairs at 3.59 Å, none at 6.53 Å and all at 6.56 Å", "energy_meV_per_magnetic_atom": 23}]}, "structure": {"cell": {"a": 6.213, "b": 10.761, "c": 6.56, "beta": 108.88}, "sites": [["K", "2a", 0, 0, 0], ["K", "2d", 0, 0.5, 0.5], ["K", "4g", 0, 0.3447, 0], ["Pu", "4h", 0, 0.1673, 0.5], ["O", "4i", 0.1803, 0, 0.6929], ["O", "8j", 0.2402, 0.1937, 0.3054]], "relaxed_in": "r²SCAN+U (U = 1 eV on Pu)", "starting_structure": "a calculated one from the Alexandria database"}, "ground_state": {"method": "r²SCAN+U", "program": "dft", "energy_above_hull_meV_per_atom": 0}, "notes_on_the_results": {"notes": ["By their coarse meshes of k-points, the list's energies can be several meV off.", "The magnetic order is undecided, since the lowest states are too close to rank with confidence. One of them has opposed spins and no net moment, and the values are for another.", "This is the lowest state found from 17 collinear starts. The list's distances and energies, per Pu, are from rougher runs with fewer k-points, on the structure relaxed from parallel spins. With the full k-points, and relaxed only where that promised a gain, the best other state lies 0.1 meV per Pu higher. The list leaves out further states, from +4.6 up.", "An order of the f orbitals strains the crystal by up to 0.3%, which is averaged out in the structure that is given.", "The electrons with a U may settle in several states, and this is the lowest that a search found in this cell. The orbitals with a U have less symmetry than the starting structure, and the atoms were free to follow."]}}